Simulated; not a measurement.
{"formula": "Ta2Nb8Rh", "space_group": "C2/m", "property": "orbital make-up of the electronic states", "method": {"name": "r²SCAN, with Löwdin's projections of the states", "program": "our DFT code", "known_error": "In our tests on 61 crystals, our DFT code and VASP agreed within 0.05 eV on a centre and 1 point on a share nine times in ten, but another choice of orbitals often changes a share by 10 to 60% of itself, and typically moves a centre by 0.1 eV, or by 0.3 for an early metal's d and 0.7 for a metal's p."}, "notes": ["Our DFT code projects the states on free atoms' orbitals, made orthogonal by Löwdin's method, and our own script averages over energy, so counts and shares are approximate.", "A shell's centre is the mean energy of the middle 80% of its filled states, over all its element's atoms, and its marks are the means around their 10% and 90% points. Its count includes its share of the bonds, so a formally empty shell has one too.", "Energies are from the Fermi level, and states are counted down to −12 eV, or −17 for Ta 5d and Nb 4d. A shell may have gaps between its marks, so its centre is a mean and needn't be a level. Weight in a distant band can pull a mark far out, and the centre too.", "Densities of states are of both spins, and are converged to about 5%, except beside narrow peaks and in dips. Those at the Fermi level are averaged over about 0.1 eV, so beside a steep edge they take in its tail.", "The rest of the states lies in shells that aren't named, such as most elements' outer s, or in no orbital, as between the atoms. Most metals' empty p shells aren't projected on, so their neighbours' counts and shares take in part of that weight.", "These states are calculated without spin–orbit coupling, which would split Ta 5d."], "values": {"filled_shells": {"Ta 5d": {"electrons_per_atom": 4.0, "centre_eV": -1.71, "lower_mark_eV": -3.6, "upper_mark_eV": -0.3}, "Nb 4d": {"electrons_per_atom": 4.2, "centre_eV": -1.83, "lower_mark_eV": -3.7, "upper_mark_eV": -0.4}, "Rh 4d": {"electrons_per_atom": 8.1, "centre_eV": -3.2, "lower_mark_eV": -4.1, "upper_mark_eV": -1.4}}, "states_at_the_fermi_level_per_eV_per_atom": 0.96, "mean_states_per_eV_per_atom_in_ranges_from_the_fermi_level": {"−1.5 to 0 eV": 1.31, "−0.3 to 0 eV": 1.2, "0 to 0.3 eV": 0.8, "0 to 1.5 eV": 0.74}, "shares_at_the_fermi_level_percent": {"Nb 4d": 65, "Ta 5d": 18, "Rh 4d": 3, "the rest": 14}, "states_at_the_fermi_level_per_eV_per_atom_of_its_element": {"Ta 5d": 0.95, "Nb 4d": 0.86, "Rh 4d": 0.31}}, "structure": {"cell": {"a": 15.209, "b": 4.67, "c": 5.434, "beta": 90.28}, "sites": [["Ta", "4i", 0.3645, 0, 0.1825], ["Nb", "4i", 0.0895, 0, 0.5501], ["Nb", "4i", 0.1807, 0, 0.0927], ["Nb", "4i", 0.2732, 0, 0.6381], ["Nb", "4i", 0.4549, 0, 0.7266], ["Rh", "2a", 0, 0, 0]], "relaxed_in": "r²SCAN", "starting_structure": "a calculated one from the Alexandria database"}, "ground_state": {"method": "r²SCAN", "program": "our DFT code", "energy_above_hull_meV_per_atom": 40, "magnetic_order": "none"}, "notes_on_the_results": {"notes": ["Within 1.5 eV of the Fermi level the density of states, per eV and atom and averaged over about 0.1 eV, is highest (1.41) at −0.40 eV. Within 1.5 eV of the Fermi level it is lowest (0.58) at +0.45 eV."]}, "run_times": {"this_property": ["Our DFT code, r²SCAN single point with density of states (11 atoms, 448 k-points, 2,700-point k-mesh for the density of states): 73 s on 16 vCPUs (AMD EPYC)."]}}